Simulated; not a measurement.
{"formula": "Sc4Rh3Pt", "space_group": "R-3m", "property": "Bader charges", "method": {"name": "r²SCAN, with Bader's analysis of the density", "program": "our DFT code", "known_error": "In our tests on over 100 crystals, our DFT code's and VASP's mean charges of an element differed by 0.01 e in the median, and by about 0.3 e at most, in perchlorates, where our DFT code's match a calculation with all the electrons."}, "notes": ["Sites are numbered by element in the order of the structure's list, and are given only where an element's atoms differ by 0.05 e or more.", "A Bader charge is not an oxidation state: in a salt it's usually smaller, and in an alloy it also counts how the atoms share the space.", "Our own script averages the atoms' charges, and gives any maximum of the density on a bond between two like atoms of a non-metal or metalloid to those atoms.", "Electrons between the atoms, as in an electride, count as an atom's unless the density has a maximum there.", "The values leave out spin–orbit coupling."], "structure": {"cell": {"a": 4.567, "c": 22.36}, "sites": [["Sc", "6c", 0, 0, 0.1239], ["Sc", "6c", 0, 0, 0.374], ["Rh", "3a", 0, 0, 0], ["Rh", "6c", 0, 0, 0.2503], ["Pt", "3b", 0, 0, 0.5]], "relaxed_in": "r²SCAN", "starting_structure": "a calculated one from the Alexandria database"}, "values": {"mean_charges_e": {"Sc": 1.6, "Rh": -1.5, "Pt": -1.89}, "charges_of_unlike_sites_e": {"Rh1": -1.59, "Rh2": -1.46}, "mean_basin_volumes_Å3": {"Sc": 10.1, "Rh": 22.9, "Pt": 25.6}}, "ground_state": {"method": "r²SCAN", "program": "our DFT code", "energy_above_hull_meV_per_atom": 16, "magnetic_order": "none"}, "run_times": {"this_property": ["Our DFT code, r²SCAN single point with Bader charges (8 atoms, 864 k-points): 23 s on 4 vCPUs (AMD EPYC)."]}}